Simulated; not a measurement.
{"film": "amorphous GeSe", "guest": "Mn", "charge": "+1", "method": "Plane-wave PAW DFT in our DFT code, at Γ, in fixed periodic cells with one added atom of the guest. Many starts were proposed by a learned potential, and r²SCAN found every structure here, with a cutoff of 330 eV, coarse grids and a held total spin. Energies are single points at those structures, with a free spin and the program's search for lower electronic states, in r²SCAN, r²SCAN+rVV10 and PBEsol at 570 eV, and in HSE06 and DD-PBE0 at 510 eV. (The cutoffs are smooth, and the program's warnings quote their upper ends, 10% higher.) Another method may prefer another site, spin or path than r²SCAN's. DD-PBE0 is PBE0 with 1/ε∞ of exact exchange, here 0.11. A full shell with a wide gap was tested for a magnetic state only in r²SCAN. There is no spin–orbit coupling, and no thermal or zero-point term. A cell's highest filled and lowest empty Kohn–Sham levels are given where they lie at the guest, shifted for its images, which can put them outside the gap.", "cells": "The film is modelled by 6 periodic cells, with no surface, which were chosen from 10 for a low energy and a wide gap. First a learned NEP potential quenched them from the melt at a median rate of about 0.5 K/ps under 0.3 GPa, and the learned PET-MAD-S 1.6 annealed those. r²SCAN, in an earlier build of our DFT code, then aged each by keeping whichever of over 100 local disturbances lowered it, and r²SCAN+rVV10 relaxed it to zero stress. This record uses 2 of them.", "check_against_measurements": "This film and charge haven't been checked. In the method's main check, which it missed, singly charged ions' barriers in SiO₂ and As₂Se₃ were about a quarter too low. Six looser comparisons were from 56% too low to 31% too high, and four disputed or doubtful measurements were missed by factors of 2 to 9.", "known_errors": "Cells' barriers scatter by a median 21% of their mean. A missed chain leaves a barrier too high, and a missed site too low. Searched twice as hard from another seed, 11 barriers under 2.8 eV moved by a mean of 7% (37% at worst). Higher ones are usually too high: 11 moved by a mean of 12% (39% at worst), mostly downwards. The RPA, at r²SCAN's structures, differed from 113 full shells' barriers by a mean of 4%, and VASP's r²SCAN from 14 barriers by 1%. In cells four times as large, 9 barriers at charge +1 moved by a mean of 1.4%, and 3 other saddles weren't found again. Real films have rarer and deeper traps, and other defects, than a few small cells do.", "film_alone": {"atoms_in_a_cell": {"Ge": 52, "Se": 52}, "density_g_per_cm3": 4.72, "r²SCAN_permittivity_at_Γ_as_a_median_of_three_cells": {"static": 15.19, "optical": 8.98}, "gap_at_Γ_eV": {"r²SCAN": 0.98, "r²SCAN+rVV10": 0.97, "PBEsol": 0.78, "HSE06": 1.33, "DD-PBE0": 1.3}}, "definitions": "A cell's barrier is the highest top on the lowest chain of hops found that takes the guest from its lowest site to a site at least 10 Å away, and counts from the lowest site. The search, in r²SCAN, pulled the guest from the low sites in many directions, ran elastic bands between some of them, converged the saddles that mattered, and relaxed to both sides of each. The other methods were run only at the first site and r²SCAN's one or two highest tops, so they can miss their own highest. It's that atom's own barrier, with no field and no other defect. The charge is the whole cell's, and the barrier has no correction for its images. The film's strain energy is that of its atoms as they stand, with the guest taken away, over the untouched film. Its lasting change compares the last site with the first, each emptied and relaxed. Two of the film's atoms count as bonded up to 0.33 Å over their covalent radii's sum, unless both are Si, Ge, B or P and they share two or more N, O or C neighbours. A bond is listed as broken or made only if their distance also changes by over 0.5 Å, and a metal's contacts with metals, Si or Ge aren't listed.", "this_charge's_mean_energy_over_the_stablest_at_mid-gap_eV": {"r²SCAN": 0.16, "HSE06": 0.33}, "methods_spread_percent_of_r²SCAN's": 16, "methods_agree_on_the_cells'_order": false, "rates": {"about": "log₁₀ of the rate a second of such a move, from each method's mean barrier, with an assumed prefactor of 10¹³ a second, no field, and the film and the charge unchanged. An error of 0.2 eV is 1.5 powers of ten at 400 °C.", "100 °C": {"r²SCAN": -5.2, "r²SCAN+rVV10": -5.1, "PBEsol": -2.4, "HSE06": -5.0, "DD-PBE0": -3.6, "r²SCAN's_slowest_and_fastest_cells": [-6.6, -3.8]}, "400 °C": {"r²SCAN": 2.9, "r²SCAN+rVV10": 3.0, "PBEsol": 4.5, "HSE06": 3.0, "DD-PBE0": 3.8, "r²SCAN's_slowest_and_fastest_cells": [2.1, 3.7]}}, "by_cell": {"cell 1": {"search": "198 pulls and 14 bands met 146 sites and 17 converged saddles, in 11,413 force calls, of which the last 4,235 gained little or nothing.", "r²SCAN": {"lowest_site": {"film's_bonds_changed": {"broken": {"Ge–Se": 2}, "made": {"Ge–Ge": 2}}, "neighbours_Å": "Se 2.46, Se 2.49, Se 2.52, Ge 2.57", "guest's_Bader_charge_e": 1.03, "cell's_moment_μB": 4.0, "guest's_Hirshfeld_moment_μB": 4.23, "film's_strain_energy_eV": 1.24}, "highest_top": {"distance_from_the_lowest_site_Å": 2.5, "film's_bonds_changed_since_then": {"broken": {"Ge–Ge": 1}, "made": {"Ge–Se": 2}}, "neighbours_Å": "Ge 2.42, Se 2.46, Ge 2.50, Ge 2.62, Ge 2.92, Se 3.08", "guest's_Bader_charge_e": 0.84, "cell's_moment_μB": 4.0, "guest's_Hirshfeld_moment_μB": 3.99, "film's_strain_energy_eV": 1.26, "atoms_within_3.6_Å_of_the_guest_xyz": "Ge -1.28 0.70 -1.93; Se 1.96 0.49 -1.40; Ge 0.31 0.21 2.47; Ge -1.37 -1.95 -1.08; Ge -2.49 1.47 0.42; Se 0.59 -3.02 -0.22"}, "hops": [{"top_eV": 1.39, "neighbours_at_the_top_Å": "Se 2.40, Se 2.40, Ge 2.51, Se 2.65, Ge 2.79, Ge 3.06", "next_site_eV": 0.77, "neighbours_there_Å": "Ge 2.45, Se 2.53, Se 2.54, Ge 2.56, Ge 2.56", "guest_moves_Å": 1.8, "film's_largest_move_Å": 1.9, "lesser_sites_passed": 1}, {"top_eV": 1.45, "neighbours_at_the_top_Å": "Ge 2.42, Se 2.46, Ge 2.50, Ge 2.62, Ge 2.92, Se 3.08", "next_site_eV": 1.23, "neighbours_there_Å": "Se 2.43, Ge 2.48, Ge 2.52, Se 2.56, Ge 2.61", "guest_moves_Å": 2.1, "film's_largest_move_Å": 1.0}, {"top_eV": 1.4, "neighbours_at_the_top_Å": "Se 2.46, Se 2.47, Ge 2.53, Ge 2.58, Ge 3.13", "next_site_eV": 0.62, "neighbours_there_Å": "Se 2.62, Se 2.71, Se 2.79, Se 2.81, Se 2.82, Se 2.99", "guest_moves_Å": 2.9, "film's_largest_move_Å": 0.9, "lesser_sites_passed": 1}, {"top_eV": 0.98, "neighbours_at_the_top_Å": "Se 2.50, Se 2.51, Se 2.54", "next_site_eV": 0.38, "neighbours_there_Å": "Se 2.53, Se 2.54, Se 2.54, Ge 2.58", "guest_moves_Å": 4.2, "film's_largest_move_Å": 0.9, "lesser_sites_passed": 3}, {"top_eV": 1.06, "neighbours_at_the_top_Å": "Se 2.48, Se 2.51, Se 2.59, Ge 3.08", "next_site_eV": 0.88, "neighbours_there_Å": "Se 2.54, Se 2.57, Se 2.61, Se 2.74", "guest_moves_Å": 4.0, "film's_largest_move_Å": 0.6, "lesser_sites_passed": 1}, {"top_eV": 1.3, "neighbours_at_the_top_Å": "Se 2.61, Se 2.74, Se 2.76, Se 2.97, Ge 3.14", "next_site_eV": 1.08, "neighbours_there_Å": "Se 2.64, Se 2.65, Se 2.69, Se 2.83, Ge 2.99", "guest_moves_Å": 2.2, "film's_largest_move_Å": 0.5, "lesser_sites_passed": 1}], "film's_bonds_changed_at_the_end": {"broken": {"Ge–Ge": 1}, "made": {"Ge–Se": 2}}, "lasting_change_in_the_film_eV": -0.33}}}, "doubts": ["Some of these results are doubtful; see the notes after them."], "notes_on_the_results": {"doubts": ["At the lowest site in cell 2, the state in r²SCAN, r²SCAN+rVV10, PBEsol, HSE06 and DD-PBE0 has a moment of about 4 μB, but the structure was found with 6.", "At the highest top in cell 2, in PBEsol, a hole lies in the film, or in a new bond between its anions.", "At the highest top in cell 2, the state in r²SCAN, r²SCAN+rVV10, PBEsol, HSE06 and DD-PBE0 has a moment of about 4 μB, but the structure was found with 6."]}, "run_times": ["further relaxations at one charge, in r²SCAN at the searches' cutoff, in our DFT code, 2 runs (105 atoms): 260 to 286 s each on one H100.", "a stretch of the search for hops, in r²SCAN at the searches' cutoff, in our DFT code, 2 runs (105 atoms): 1,688 to 2,985 s each on one H100.", "bands that could complete a lower chain, in r²SCAN at the searches' cutoff, in our DFT code, 2 runs (105 atoms): 40 to 102 s each on one H100.", "single points in r²SCAN, with the search for lower states, in our DFT code, 7 runs (104 to 105 atoms): 336 to 2,610 s each on 8 vCPUs (AMD EPYC 9755).", "single points in r²SCAN, then r²SCAN+rVV10, then PBEsol, with the search for lower states, in our DFT code, 6 runs (105 atoms): 595 to 985 s each on 8 vCPUs (AMD EPYC 9755).", "single points in HSE06, then DD-PBE0, with the search for lower states, in our DFT code, 6 runs (105 atoms): 50 to 63 s each on one H100.", "relaxations of the film with the guest taken out, in r²SCAN at the searches' cutoff, in our DFT code, 2 runs (104 atoms): 572 to 782 s each on 4 vCPUs (AMD EPYC 9755)."]}